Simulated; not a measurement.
{"title": "Diffusion of Ca through CoSi₂, by Si vacancies", "series": ["Ca in silicides, on a non-metal's site", "Guests in CoSi₂, on the Si site"], "method": "Plane-wave PAW DFT in our DFT code, in a neutral periodic cell of the ideal crystal, of fixed size, at 0 K, with no zero-point energy or spin–orbit coupling. The learned potential PET-OMat-S 1.0 proposed starting structures, and gives none of the values. r²SCAN relaxed them with quicker settings: a 2×2×2 k-mesh, a smearing of 0.2 eV, coarser grids, larger cores for a host's late metals, and plane waves that fade out around 390 eV. r²SCAN's energies are single points at those structures, on a 5×5×5 mesh (interpolated from a coarser one) with that cutoff at 510 eV and a search for lower electronic and magnetic states, and are extrapolated from a smearing of 0.1 eV to none. PBEsol, RPBE and optB86b-vdW gave single points on the coarse mesh, with spin only where r²SCAN has moments and with those structures stretched to each one's own lattice, and take r²SCAN's correction for the mesh.", "search": "The potential found 29 forms and tried 130 paths between them. r²SCAN then made 30 relaxations, screened the saddles that could matter by single points, and made 15 climbing-image elastic bands, from bent starts. No saddle's vibrations were calculated. The search allows one vacancy, within 4.8 Å of the guest, and at most one host atom on a wrong site, so it leaves out clusters of vacancies. This is diffusion through the perfect lattice, while in a real film grain boundaries are often much faster.", "definitions": "The migration barrier is the highest saddle of the lowest path found on which the guest can travel without end, over the defect's lowest form. The pair has to travel as a whole, so the vacancy must also get round the guest, or leave it and come back. A binding energy is positive where the two attract. The activation energies are the highest saddle over the lone guest on its site, with and without the cost of making the vacancy, and hold at low temperature while few guests are paired. But where a vacancy costs less than the binding energy, most guests on these sites are paired in equilibrium, so the one with equilibrium vacancies counts from the pair, and equals the migration barrier. Clusters aren't allowed for. A guest that prefers another sort of site has to pay that difference too. A removed host atom goes to a reservoir at either of two limits. Each is where the host meets that pure element (hexagonal close-packed Co; diamond-cubic Si) or, if that comes first, where the other element's vacancies cost nothing. Each method has its own limits, which are named as in r²SCAN. These are outer bounds, which ignore antisites, the host's other compounds and any that the guest would form. A relaxation volume is by how much the defect would swell a free crystal, and directions are on the conventional cell's three axes.", "known_errors": "Against measurements, the main method's activation energies with equilibrium vacancies, taken at a pure element's chemical potential or midway between the two and not at these records' narrower limits, were 51% off on average (2.25 eV, and at worst 101% too high, for Mo in MoSi₂) for 10 cases in TiC, ZrC, NbC, NiAl, MoSi₂, TiSi₂, CoSi₂ and TiN, and 9 were too high. That misses our mark for the values. The other functionals erred alike. The cell's size and the search's limits explain a part. The rest, which wasn't tested, is probably that real samples are off stoichiometry, and diffuse by clusters of defects or along boundaries. So diffusion in a real film may be many decades faster. The barrier wasn't checked apart from the other terms. In tests, a final mesh 1.6 times as dense moved 9 barriers by 0.01 eV on average (0.4% of their size, and 0.03 eV at most), and 21 vacancies' formation energies by 0.03 eV on average (1.4% of their size, and 0.13 eV at most). Cells of twice the size moved 14 barriers by 0.09 eV on average (3.0% of their size, and 0.39 eV at most), and 12 vacancies' formation energies by 0.07 eV on average (2.3% of their size, and 0.29 eV at most). VASP in our DFT code's place moved 7 barriers by 0.01 eV on average (0.3% of their size, and 0.02 eV at most), and 4 vacancies' formation energies by 0.01 eV on average (0.3% of their size, and 0.02 eV at most). The search can miss a lower path or form. Of 53 routes that a test searched again, twice as hard and with other potentials, 4 ended with a saddle or a resting form over 0.1 eV lower, and 2 with one that much higher, by up to 23% of the barrier. Binding energies are less sure in proportion. The denser mesh moved 7 of them by 0.03 eV on average (9% of their size, and 0.06 eV at most), and the larger cells moved 10 by 0.04 eV (10%, and 0.14 eV at most).", "doubts": ["Some of these results are doubtful; see the notes after them."], "host": {"name": "CoSi₂", "structure": "fluorite", "space_group": "Fm-3m (225)", "r²SCAN lattice constants, Å": [5.316, 5.316, 5.316], "r²SCAN bulk modulus, GPa": 197, "supercell": "192 sites, at least 15.04 Å from their images", "formation energy, eV per atom": {"r²SCAN": -0.41, "PBEsol": -0.58, "RPBE": -0.41, "optB86b-vdW": -0.45}, "r²SCAN mean Bader charges, e": {"Co": -1.16, "Si": 0.58}, "r²SCAN chemical potentials, in eV from the pure elements'": {"Co-rich": {"Co": 0.0, "Si": -0.62}, "Si-rich": {"Co": -1.23, "Si": 0.0}}}, "values": {"migration barrier, eV": {"r²SCAN": 3.57, "PBEsol": 3.4, "RPBE": 3.05, "optB86b-vdW": 3.11}, "vacancy's formation energy, eV": {"against pure Si": {"r²SCAN": 2.34, "PBEsol": 2.58, "RPBE": 2.0, "optB86b-vdW": 2.21}, "Co-rich": {"r²SCAN": 1.73, "PBEsol": 1.71, "RPBE": 1.38, "optB86b-vdW": 1.54}, "Si-rich": {"r²SCAN": 2.34, "PBEsol": 2.58, "RPBE": 2.0, "optB86b-vdW": 2.21}}, "activation energy with equilibrium vacancies, eV": {"Co-rich": {"r²SCAN": 3.57, "PBEsol": 3.4, "RPBE": 3.05, "optB86b-vdW": 3.11}, "Si-rich": {"r²SCAN": 3.57, "PBEsol": 3.4, "RPBE": 3.05, "optB86b-vdW": 3.11}}, "binding energy of the lowest pair, eV": {"r²SCAN": 3.37, "PBEsol": 3.25, "RPBE": 2.88, "optB86b-vdW": 2.81}, "activation energy at a fixed concentration of vacancies, eV": {"r²SCAN": 0.2, "PBEsol": 0.15, "RPBE": 0.16, "optB86b-vdW": 0.31}, "directions": "That barrier is for travel in all three dimensions.", "agreement": "r²SCAN, PBEsol, RPBE and optB86b-vdW put the migration barrier from 3.05 to 3.57 eV, a spread of 15% of r²SCAN's value."}, "rates": {"about": "Each is log₁₀ of a rate in s⁻¹, as ν exp(−E/kT) with that functional's energy. ν is 6.7 THz, the frequency in a sine-shaped well of the limiting hop's r²SCAN height, length and mass. That leaves out the entropy and the number of equivalent hops, which can add two or more decades, and an error of 0.1 eV is 0.75 decades at 400 °C.", "one pair's passages over the highest saddle": {"100 °C": {"r²SCAN": -35.4, "PBEsol": -33.1, "RPBE": -28.4, "optB86b-vdW": -29.2}, "400 °C": {"r²SCAN": -13.9, "PBEsol": -12.6, "RPBE": -10.0, "optB86b-vdW": -10.5}, "800 °C": {"r²SCAN": -3.9, "PBEsol": -3.1, "RPBE": -1.5, "optB86b-vdW": -1.8}}}, "the lowest form, in r²SCAN": {"form": "The guest lies off the sites, 1.33 Å from the nearest. Empty or shared sites: Si (1.3 Å from the guest), Si (1.3 Å from the guest), Co (1.9 Å from the guest), Co (1.9 Å from the guest). An atom of Co (3.2 Å from the guest) lies off the sites, 2.3 Å from an atom of Si. An atom of Co (3.2 Å from the guest) lies off the sites, 2.3 Å from an atom of Si.", "guest's nearest atoms' distances, Å": {"Si": [3.04, 3.04, 3.05, 3.05, 3.05, 3.05, 3.05, 3.05, 3.92, 3.92], "Co": [3.14, 3.14, 3.17, 3.18, 3.23, 3.23]}, "guest's Bader charge, e": 1.38, "guest's Bader volume, Å³": 12.9, "guest's moment, μB": 0.0, "relaxation volume, Å³": 0.8, "atoms around the guest (x y z from it, Å)": "Si -1.36 2.72 0.01; Si -1.36 0.01 2.72; Si -1.37 -2.72 -0.01; Si -1.37 -0.01 -2.72; Si 1.35 0.08 2.73; Si 1.34 2.73 0.08; Si 1.35 -2.73 -0.08; Si 1.35 -0.08 -2.73; Co -2.57 1.28 1.27; Co -2.58 -1.28 -1.28; Co 2.61 -1.27 -1.27; Co 2.61 1.27 1.27; Co 2.58 1.37 -1.37; Co 2.59 -1.37 1.37"}, "the highest saddle, in r²SCAN": {"on a hop in which": "an atom of Si moves 3.08 Å", "guest's nearest atoms' distances, Å": {"Co": [2.55, 2.75, 2.79], "Si": [2.67, 2.78, 2.79, 3.01, 3.02, 3.25, 3.28]}, "guest's Bader charge, e": 1.27, "guest's Bader volume, Å³": 12.3, "guest's moment, μB": 0.0, "relaxation volume, Å³": 9.2, "atoms around the guest (x y z from it, Å)": "Co -0.76 -1.73 1.71; Si -2.62 0.41 -0.29; Co 1.95 1.11 1.59; Si 0.82 2.62 0.43; Si 0.75 -0.40 -2.66; Co 1.94 -1.63 -1.17; Si 0.61 -0.26 2.94; Si 0.60 -2.95 0.22; Si 3.23 -0.26 0.21; Si -2.03 -0.31 -2.56; Si 0.70 2.34 -2.49"}, "path": {"about": "Energies here are r²SCAN's with the quicker settings, over form A, which is the lowest with the final ones. These hops can be repeated without end, and each round advances the guest by 1.88 Å along [1 1 0] on average.", "forms": {"A": {"energy, eV": 0.0, "form": "The guest lies off the sites, 1.33 Å from the nearest. Empty or shared sites: Si (1.3 Å from the guest), Si (1.3 Å from the guest), Co (1.9 Å from the guest), Co (1.9 Å from the guest). An atom of Co (3.2 Å from the guest) lies off the sites, 2.3 Å from an atom of Si. An atom of Co (3.2 Å from the guest) lies off the sites, 2.3 Å from an atom of Si."}, "B": {"energy, eV": 0.67, "form": "The guest lies off the sites, 1.37 Å from the nearest. Empty or shared sites: Si (1.4 Å from the guest), Si (1.4 Å from the guest), Co (1.5 Å from the guest). An atom of Co (3.0 Å from the guest) lies off the sites, 2.28 Å from an atom of Si."}, "C": {"energy, eV": 0.38, "form": "The guest lies off the sites, 1.31 Å from the nearest. Empty or shared sites: Si (1.3 Å from the guest), Si (1.3 Å from the guest), Co (1.9 Å from the guest), Co (1.9 Å from the guest). An atom of Co (3.2 Å from the guest) lies off the sites, 2.31 Å from an atom of Si. An atom of Co (4.0 Å from the guest) lies off the sites, 2.3 Å from an atom of Si."}, "D": {"energy, eV": 1.08, "form": "The guest lies off the sites, 1.4 Å from the nearest. Empty or shared sites: Si (1.4 Å from the guest), Si (1.4 Å from the guest), Co (1.4 Å from the guest). An atom of Co (3.5 Å from the guest) lies off the sites, 2.29 Å from an atom of Si."}, "E": {"energy, eV": 2.52, "form": "The guest lies off the sites, 0.86 Å from the nearest. Empty or shared sites: Si (0.9 Å from the guest), Co (1.5 Å from the guest), Si (3.0 Å from the guest). An atom of Co (3.6 Å from the guest) lies off the sites, 2.3 Å from an atom of Si."}, "F": {"energy, eV": 2.82, "form": "The guest lies off the sites, 0.7 Å from the nearest. Empty or shared sites: Si (0.7 Å from the guest), Co (1.6 Å from the guest), Si (3.9 Å from the guest). An atom of Co (3.6 Å from the guest) lies off the sites, 2.3 Å from an atom of Si."}}, "hops": [{"from": "A", "to": "B", "in which": "an atom of Co moves 2.59 Å", "top, eV": 1.59}, {"from": "B", "to": "C", "in which": "an atom of Co moves 2.28 Å", "top, eV": 1.47}, {"from": "C", "to": "D", "in which": "an atom of Co moves 2.6 Å", "top, eV": 2.11}, {"from": "D", "to": "E", "in which": "an atom of Si moves 3.08 Å", "top, eV": 3.57}, {"from": "E", "to": "F", "in which": "an atom of Si moves 2.61 Å", "top, eV": 3.23}, {"from": "F", "to": "E", "in which": "an atom of Si moves 2.61 Å", "top, eV": 3.23}, {"from": "E", "to": "D", "in which": "an atom of Si moves 3.08 Å", "top, eV": 3.57}, {"from": "D", "to": "C", "in which": "an atom of Co moves 2.6 Å", "top, eV": 2.11}, {"from": "C", "to": "B", "in which": "an atom of Co moves 2.28 Å", "top, eV": 1.47}, {"from": "B", "to": "A", "in which": "an atom of Co moves 2.59 Å", "top, eV": 1.59}]}, "notes_on_the_results": {"doubts": ["A host atom's hop limits the path, and atoms can take wrong sites well under its top. Cycles with two host atoms on wrong sites weren't tried, so the barrier is an upper bound.", "The host's atoms are arranged otherwise in the lowest pair than round the lone vacancy. The other methods take r²SCAN's choice for each, which may itself make their binding energies differ."]}, "run_times": ["r²SCAN relaxation of the perfect supercell, in our DFT code (192 atoms): 121 s on 16 vCPUs (AMD EPYC).", "r²SCAN single points at the full cutoff, on the fine mesh with a search for lower electronic states, and on the coarse mesh, in our DFT code, 2 runs (191 to 192 atoms): 898 to 1,051 s each on 32 vCPUs (AMD EPYC).", "single points in PBEsol, RPBE, optB86b-vdW, in our DFT code, 2 runs (191 to 192 atoms): 211 to 218 s each on 8 vCPUs (AMD EPYC).", "relaxations of a reference crystal or molecule in each functional, in our DFT code, 8 runs (2 to 8 atoms): 6 to 29 s each on 8 vCPUs (AMD EPYC).", "a search for forms and paths with the learned potential PET-OMat-S 1.0, which only proposes structures (191 atoms): 2,834 s on 8 vCPUs (AMD EPYC).", "a stretch of the search for the lowest path, which is many r²SCAN relaxations and elastic bands, in our DFT code (191 atoms): 527 s on one H100.", "r²SCAN single points at the full cutoff, on the fine mesh with a search for lower electronic states, and on the coarse mesh, in our DFT code, 3 runs (191 to 192 atoms): 61 to 71 s each on one H100.", "single points in PBEsol, RPBE, optB86b-vdW, in our DFT code, 2 runs (191 to 192 atoms): 12 to 20 s each on one H100.", "a search for single sites' forms with the learned potential PET-OMat-S 1.0, which only proposes structures, 2 runs (191 to 192 atoms): 53 to 312 s each on 4 vCPUs (AMD EPYC, Intel Xeon).", "r²SCAN relaxations of one site, in our DFT code, 2 runs (191 to 192 atoms): 150 to 213 s each on 8 vCPUs (AMD EPYC, AMD EPYC 9755)."]}